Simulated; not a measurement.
{"formula": "BaCuBiAs", "space_group": "P4/nmm", "property": "Bader charges", "method": {"name": "r²SCAN+rVV10, with Bader's analysis of the density", "program": "our DFT code", "known_error": "In our tests on over 100 crystals, our DFT code's and VASP's mean charges of an element differed by 0.01 e in the median, and by about 0.3 e at most, in perchlorates, where our DFT code's match a calculation with all the electrons."}, "notes": ["A Bader charge is not an oxidation state: in a salt it's usually smaller, and in an alloy it also counts how the atoms share the space.", "Our own script averages the atoms' charges, and gives any maximum of the density on a bond between two like atoms of a non-metal or metalloid to those atoms.", "Electrons between the atoms, as in an electride, count as an atom's unless the density has a maximum there.", "The values leave out spin–orbit coupling."], "values": {"mean_charges_e": {"Ba": 1.27, "Cu": 0.14, "Bi": -0.42, "As": -0.99}, "mean_basin_volumes_Å3": {"Ba": 27.9, "Cu": 14.2, "Bi": 38.1, "As": 28.6}}, "structure": {"origin_choice": 2, "cell": {"a": 4.378, "c": 11.36}, "sites": [["Ba", "2c", 0.25, 0.25, 0.2276], ["Cu", "2a", 0.75, 0.25, 0], ["Bi", "2b", 0.75, 0.25, 0.5], ["As", "2c", 0.25, 0.25, 0.8935]], "relaxed_in": "r²SCAN+rVV10", "starting_structure": "a calculated one from the Alexandria database"}, "ground_state": {"method": "r²SCAN+rVV10", "program": "our DFT code", "energy_above_hull_meV_per_atom": 38, "magnetic_order": "none"}, "run_times": {"this_property": ["Our DFT code, r²SCAN+rVV10 single point with Bader charges (8 atoms, 384 k-points): 26 s on 4 vCPUs (AMD EPYC)."]}}